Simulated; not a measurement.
{"formula": "DyAs", "space_group": "Fm-3m", "property": "the band gap in LAK, TASK, mTASK or HLE17, semilocal stand-ins for a hybrid", "method": {"name": "a meta-GGA made for gaps, starting from the crystal as relaxed in r²SCAN", "program": "VASP 6.6.1", "settings": {"functional": "mTASK"}, "run_in": "mTASK", "in_general": "Each meta-GGA is self-consistent on the ground state's structure and magnetic order, without spin–orbit coupling. In our tests against measured gaps, mean errors for s–p semiconductors and wide-gap insulators were: TASK +0.1 and −0.5 eV, mTASK +0.4 and +0.5, LAK −0.2 and −2.4, HLE17 −0.3 and −1.7, and r²SCAN −0.6 and −2.5. All were low for oxides with empty d shells, and TASK averaged −0.7 in oxides and fluorides. VASP gives the levels, and our own scripts find the band edges. Any check in GPAW calls Libxc through a wrapper of our own for LAK and HLE17, and makes some of its PAW files afresh.", "caveats": ["Our PAW files hold the 4f electrons of Dy in the core, as those of a trivalent ion, so its 4f moments and levels are left out unless a method treats that shell by name."]}, "values": {"band_gap_in_mTASK_in_eV": 0, "excess_of_the_least_direct_gap_over_the_band_gap_in_mTASK_in_eV": null}, "structure": {"cell": {"a": 5.802}, "sites": [["Dy", "4a", 0, 0, 0], ["As", "4b", 0.5, 0.5, 0.5]], "relaxed_in": "r²SCAN", "starting_structure": "a measured one from the Crystallography Open Database"}, "notes_on_the_results": {"notes": ["Band gap in mTASK, by VASP, on the structure that r²SCAN gave: none, as the valence and conduction bands overlap, by at least 0.21 eV. The valence bands' top is at Γ, and the conduction bands' bottom at X.", "Band gap in r²SCAN itself, by our DFT code in the ground state: none, so it is a metal."]}, "run_times": {"this_calculation": ["VASP, mTASK ground state and band-edge search (2 atoms, 432 k-points): 49 s on 16 vCPUs (Intel Xeon)."]}}